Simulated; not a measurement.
{"material": "amorphous Ga₀.₉Ti₀.₁O₁.₅₅ on GaN", "family": "amorphous insulators on GaN and silicon carbide", "design": {"channel": "GaN", "host": "Ga", "guest": "Ti", "share": 0.1, "nitrogen": 0}, "what": "one periodic stack of amorphous Ga₀.₉Ti₀.₁O₁.₅₅ and GaN(0001), with two interfaces", "formula": "Ga164Ti5H18N120O85", "method": "Quenched from the melt with the learned potential PET-MAD, and partly relaxed in r²SCAN with the channel's inner planes held. The barriers use this stack's line-up, HSE06 edges for the channel, and dielectric-dependent PBE0 edges for the vibrating glass. The channel is two mirrored halves, whose backs are capped with hydrogen and face each other across a gap.", "check_against_measurements": {"summary": "Barriers for holes were compared with 18 photoemission values from three groups, mostly of simple oxides on GaN. A change of insulator within one group's values was 0.63 eV off, against 1.03 eV for predicting no change, but among the metal oxides alone it was hardly better than predicting no change. Barriers for electrons failed the same check (1.6 eV off, no better than no change), and oxynitrides, the interface's own dipole and the other properties are unchecked.", "properties": {"barrier for holes": {"bar": "missed, with an error in a change of 0.63 eV, where 0.5 was allowed and predicting no change gives 1.03", "least_change_taken_as_resolved": "0.65 eV"}}, "failed": {"barrier for electrons": "an error in a change of 1.63 eV, against a bar of 0.50 and 1.60 for predicting no change"}}, "known_limit": "Against 12 measured cases on GaN and SiC, ten of this method's conduction edges were within about 0.8 eV, as often high as low. MgO's was about 3 eV too low, and that of an oxide of Al and Ti 1.5 eV too high. So a change in the barrier for electrons between insulators was no better than predicting none.", "caveats": ["By our own rule, a cell is partly crystallised if its cations' strongest Bragg peak is over half a perfect crystal's. Glassy ones have 0.15 to 0.4 of it, and some lie between.", "The hybrid's gaps of these glasses can miss those of real films by about 2 eV either way. Silica's is 9.9 eV against a measured 8.9 (Afanas'ev and Stesmans, 2000), and MgO's barriers on GaN are 2.3 eV for holes and 0.1 for electrons, against a measured 1.2 and 2.8 (Supardan and colleagues, 2019)."], "against_photoemission": "This very pair wasn't compared. In the check's Ga₂O₃ on GaN, the insulator's conduction edge over the channel's valence edge is 0.38 eV below one group's measured value, and the barrier for holes is within 0.1 eV of one group's measured value. This design may miss by another amount.", "quench_ps": 13.8, "partly_crystallised": false, "strongest_bragg_peak_of_the_cations": 0.307, "barriers_ev": {"electrons": 0.36, "holes": 1.324}, "r2scan_gap_at_one_k_point_ev": 2.261, "largest_force_left_ev_angstrom": 0.103, "structure_from_learned_potential": {"lattice_angstrom": [[9.567, 5.524, 0.0], [-9.567, 5.524, 0.0], [0.0, 0.0, 46.097]], "sites_fractional": [["Ga", 0.0007, 0.5021, 0.6114], ["Ga", 0.165, 0.8317, 0.6095], ["Ga", 0.9985, 0.0016, 0.6087], ["Ga", 0.1621, 0.3308, 0.6112], ["Ga", 0.3321, 0.6627, 0.609], ["Ga", 0.3345, 0.161, 0.6108], ["Ga", 0.4976, 0.4951, 0.6074], ["Ga", 0.6653, 0.8296, 0.6059], ["Ga", 0.4947, 0.9921, 0.6093], ["Ga", 0.6652, 0.3302, 0.6065], ["Ga", 0.8322, 0.6645, 0.6084], ["Ga", 0.8252, 0.1611, 0.6069], ["N", 0.1666, 0.6673, 0.5953], ["N", 0.3311, 0.9965, 0.5952], ["N", 0.169, 0.166, 0.5965], ["N", 0.3292, 0.4925, 0.595], ["N", 0.4978, 0.8295, 0.5941], ["N", 0.4956, 0.3275, 0.5945], ["N", 0.6648, 0.6617, 0.5939], ["N", 0.8328, 0.998, 0.5937], ["N", 0.6591, 0.16, 0.5939], ["N", 0.8332, 0.4993, 0.5949], ["N", 0.9989, 0.8332, 0.5954], ["N", 0.9959, 0.332, 0.596], ["Ga", 0.1666, 0.6669, 0.553], ["Ga", 0.3331, 0.9998, 0.5528], ["Ga", 0.1678, 0.1673, 0.5534], ["Ga", 0.3324, 0.4987, 0.5527], ["Ga", 0.499, 0.8329, 0.5522], ["Ga", 0.4988, 0.332, 0.5523], ["Ga", 0.6666, 0.6657, 0.5519], ["Ga", 0.8338, 0.9999, 0.5517], ["Ga", 0.6652, 0.1652, 0.552], ["Ga", 0.8342, 0.5003, 0.5526], ["Ga", 0.0002, 0.8335, 0.5528], ["Ga", 0.0002, 0.3342, 0.5532], ["N", 0.0, 0.5, 0.5384], ["N", 0.1667, 0.8333, 0.5384], ["N", 0.0, 0.0, 0.5384], ["N", 0.1667, 0.3333, 0.5384], ["N", 0.3333, 0.6667, 0.5384], ["N", 0.3333, 0.1667, 0.5384], ["N", 0.5, 0.5, 0.5384], ["N", 0.6667, 0.8333, 0.5384], ["N", 0.5, 0.0, 0.5384], ["N", 0.6667, 0.3333, 0.5384], ["N", 0.8333, 0.6667, 0.5384], ["N", 0.8333, 0.1667, 0.5384], ["Ga", 0.0, 0.5, 0.496], ["Ga", 0.1667, 0.8333, 0.496], ["Ga", 0.0, 0.0, 0.496], ["Ga", 0.1667, 0.3333, 0.496], ["Ga", 0.3333, 0.6667, 0.496], ["Ga", 0.3333, 0.1667, 0.496], ["Ga", 0.5, 0.5, 0.496], ["Ga", 0.6667, 0.8333, 0.496], ["Ga", 0.5, 0.0, 0.496], ["Ga", 0.6667, 0.3333, 0.496], ["Ga", 0.8333, 0.6667, 0.496], ["Ga", 0.8333, 0.1667, 0.496], ["N", 0.1667, 0.6667, 0.4821], ["N", 0.3333, 1.0, 0.4821], ["N", 0.1667, 0.1667, 0.4821], ["N", 0.3333, 0.5, 0.4821], ["N", 0.5, 0.8333, 0.4821], ["N", 0.5, 0.3333, 0.4821], ["N", 0.6667, 0.6667, 0.4821], ["N", 0.8333, 1.0, 0.4821], ["N", 0.6667, 0.1667, 0.4821], ["N", 0.8333, 0.5, 0.4821], ["N", 0.0, 0.8333, 0.4821], ["N", 1.0, 0.3333, 0.4821], ["Ga", 0.1667, 0.6667, 0.4396], ["Ga", 0.3333, 1.0, 0.4396], ["Ga", 0.1667, 0.1667, 0.4396], ["Ga", 0.3333, 0.5, 0.4396], ["Ga", 0.5, 0.8333, 0.4396], ["Ga", 0.5, 0.3333, 0.4396], ["Ga", 0.6667, 0.6667, 0.4396], ["Ga", 0.8333, 1.0, 0.4396], ["Ga", 0.6667, 0.1667, 0.4396], ["Ga", 0.8333, 0.5, 0.4396], ["Ga", 0.0, 0.8333, 0.4396], ["Ga", 1.0, 0.3333, 0.4396], ["N", 0.0, 0.5, 0.4258], ["N", 0.1667, 0.8333, 0.4258], ["N", 0.0, 0.0, 0.4258], ["N", 0.1667, 0.3333, 0.4258], ["N", 0.3333, 0.6667, 0.4258], ["N", 0.3333, 0.1667, 0.4258], ["N", 0.5, 0.5, 0.4258], ["N", 0.6667, 0.8333, 0.4258], ["N", 0.5, 0.0, 0.4258], ["N", 0.6667, 0.3333, 0.4258], ["N", 0.8333, 0.6667, 0.4258], ["N", 0.8333, 0.1667, 0.4258], ["Ga", 0.0, 0.5, 0.3833], ["Ga", 0.1667, 0.8333, 0.3833], ["Ga", 0.0, 0.0, 0.3833], ["Ga", 0.1667, 0.3333, 0.3833], ["Ga", 0.3333, 0.6667, 0.3833], ["Ga", 0.3333, 0.1667, 0.3833], ["Ga", 0.5, 0.5, 0.3833], ["Ga", 0.6667, 0.8333, 0.3833], ["Ga", 0.5, 0.0, 0.3833], ["Ga", 0.6667, 0.3333, 0.3833], ["Ga", 0.8333, 0.6667, 0.3833], ["Ga", 0.8333, 0.1667, 0.3833], ["N", 0.1667, 0.6667, 0.3694], ["N", 0.3333, 1.0, 0.3694], ["N", 0.1667, 0.1667, 0.3694], ["N", 0.3333, 0.5, 0.3694], ["N", 0.5, 0.8333, 0.3694], ["N", 0.5, 0.3333, 0.3694], ["N", 0.6667, 0.6667, 0.3694], ["N", 0.8333, 1.0, 0.3694], ["N", 0.6667, 0.1667, 0.3694], ["N", 0.8333, 0.5, 0.3694], ["N", 0.0, 0.8333, 0.3694], ["N", 1.0, 0.3333, 0.3694], ["H", 0.3333, 1.0, 0.3473], ["H", 0.1667, 0.1667, 0.3473], ["H", 0.3333, 0.5, 0.3473], ["H", 0.5, 0.8333, 0.3473], ["H", 0.6667, 0.6667, 0.3473], ["H", 0.6667, 0.1667, 0.3473], ["H", 0.8333, 0.5, 0.3473], ["H", 0.0, 0.8333, 0.3473], ["H", 1.0, 0.3333, 0.3473], ["Ga", 0.9931, 0.4933, 0.9995], ["Ga", 0.165, 0.83, 0.9991], ["Ga", 0.0001, 0.9989, 0.0013], ["Ga", 0.1706, 0.3317, 0.9996], ["Ga", 0.3277, 0.659, 0.0012], ["Ga", 0.3371, 0.1622, 0.9993], ["Ga", 0.5022, 0.498, 0.9999], ["Ga", 0.6686, 0.8324, 0.0002], ["Ga", 0.4987, 0.995, 0.001], ["Ga", 0.6687, 0.3373, 0.0003], ["Ga", 0.8352, 0.668, 0.0009], ["Ga", 0.8288, 0.168, 0.9974], ["N", 0.1621, 0.662, 0.0135], ["N", 0.3314, 0.9944, 0.0138], ["N", 0.17, 0.1647, 0.0136], ["N", 0.3351, 0.497, 0.0142], ["N", 0.4978, 0.8266, 0.0135], ["N", 0.4985, 0.3303, 0.0138], ["N", 0.6658, 0.6659, 0.0145], ["N", 0.8333, 0.0034, 0.0133], ["N", 0.6633, 0.1658, 0.0138], ["N", 0.8355, 0.5021, 0.0151], ["N", 0.0025, 0.8337, 0.0143], ["N", 0.0009, 0.3297, 0.0125], ["Ga", 0.1655, 0.6661, 0.056], ["Ga", 0.3327, 0.9992, 0.0561], ["Ga", 0.1677, 0.1667, 0.056], ["Ga", 0.3338, 0.4993, 0.0564], ["Ga", 0.4999, 0.8322, 0.0562], ["Ga", 0.4998, 0.3329, 0.0561], ["Ga", 0.6664, 0.6665, 0.0564], ["Ga", 0.8334, 0.0013, 0.0559], ["Ga", 0.6667, 0.167, 0.056], ["Ga", 0.834, 0.5005, 0.0567], ["Ga", 0.0007, 0.8332, 0.0564], ["Ga", 0.0001, 0.3326, 0.0555], ["N", 0.0, 0.5, 0.0702], ["N", 0.1667, 0.8333, 0.0702], ["N", 0.0, 0.0, 0.0702], ["N", 0.1667, 0.3333, 0.0702], ["N", 0.3333, 0.6667, 0.0702], ["N", 0.3333, 0.1667, 0.0702], ["N", 0.5, 0.5, 0.0702], ["N", 0.6667, 0.8333, 0.0702], ["N", 0.5, 0.0, 0.0702], ["N", 0.6667, 0.3333, 0.0702], ["N", 0.8333, 0.6667, 0.0702], ["N", 0.8333, 0.1667, 0.0702], ["Ga", 0.0, 0.5, 0.1127], ["Ga", 0.1667, 0.8333, 0.1127], ["Ga", 0.0, 0.0, 0.1127], ["Ga", 0.1667, 0.3333, 0.1127], ["Ga", 0.3333, 0.6667, 0.1127], ["Ga", 0.3333, 0.1667, 0.1127], ["Ga", 0.5, 0.5, 0.1127], ["Ga", 0.6667, 0.8333, 0.1127], ["Ga", 0.5, 0.0, 0.1127], ["Ga", 0.6667, 0.3333, 0.1127], ["Ga", 0.8333, 0.6667, 0.1127], ["Ga", 0.8333, 0.1667, 0.1127], ["N", 0.1667, 0.6667, 0.1266], ["N", 0.3333, 1.0, 0.1266], ["N", 0.1667, 0.1667, 0.1266], ["N", 0.3333, 0.5, 0.1266], ["N", 0.5, 0.8333, 0.1266], ["N", 0.5, 0.3333, 0.1266], ["N", 0.6667, 0.6667, 0.1266], ["N", 0.8333, 1.0, 0.1266], ["N", 0.6667, 0.1667, 0.1266], ["N", 0.8333, 0.5, 0.1266], ["N", 0.0, 0.8333, 0.1266], ["N", 1.0, 0.3333, 0.1266], ["Ga", 0.1667, 0.6667, 0.169], ["Ga", 0.3333, 1.0, 0.169], ["Ga", 0.1667, 0.1667, 0.169], ["Ga", 0.3333, 0.5, 0.169], ["Ga", 0.5, 0.8333, 0.169], ["Ga", 0.5, 0.3333, 0.169], ["Ga", 0.6667, 0.6667, 0.169], ["Ga", 0.8333, 1.0, 0.169], ["Ga", 0.6667, 0.1667, 0.169], ["Ga", 0.8333, 0.5, 0.169], ["Ga", 0.0, 0.8333, 0.169], ["Ga", 1.0, 0.3333, 0.169], ["N", 0.0, 0.5, 0.1829], ["N", 0.1667, 0.8333, 0.1829], ["N", 0.0, 0.0, 0.1829], ["N", 0.1667, 0.3333, 0.1829], ["N", 0.3333, 0.6667, 0.1829], ["N", 0.3333, 0.1667, 0.1829], ["N", 0.5, 0.5, 0.1829], ["N", 0.6667, 0.8333, 0.1829], ["N", 0.5, 0.0, 0.1829], ["N", 0.6667, 0.3333, 0.1829], ["N", 0.8333, 0.6667, 0.1829], ["N", 0.8333, 0.1667, 0.1829], ["Ga", 0.0, 0.5, 0.2254], ["Ga", 0.1667, 0.8333, 0.2254], ["Ga", 0.0, 0.0, 0.2254], ["Ga", 0.1667, 0.3333, 0.2254], ["Ga", 0.3333, 0.6667, 0.2254], ["Ga", 0.3333, 0.1667, 0.2254], ["Ga", 0.5, 0.5, 0.2254], ["Ga", 0.6667, 0.8333, 0.2254], ["Ga", 0.5, 0.0, 0.2254], ["Ga", 0.6667, 0.3333, 0.2254], ["Ga", 0.8333, 0.6667, 0.2254], ["Ga", 0.8333, 0.1667, 0.2254], ["N", 0.1667, 0.6667, 0.2393], ["N", 0.3333, 1.0, 0.2393], ["N", 0.1667, 0.1667, 0.2393], ["N", 0.3333, 0.5, 0.2393], ["N", 0.5, 0.8333, 0.2393], ["N", 0.5, 0.3333, 0.2393], ["N", 0.6667, 0.6667, 0.2393], ["N", 0.8333, 1.0, 0.2393], ["N", 0.6667, 0.1667, 0.2393], ["N", 0.8333, 0.5, 0.2393], ["N", 0.0, 0.8333, 0.2393], ["N", 1.0, 0.3333, 0.2393], ["H", 0.3333, 1.0, 0.2614], ["H", 0.1667, 0.1667, 0.2614], ["H", 0.3333, 0.5, 0.2614], ["H", 0.5, 0.8333, 0.2614], ["H", 0.6667, 0.6667, 0.2614], ["H", 0.6667, 0.1667, 0.2614], ["H", 0.8333, 0.5, 0.2614], ["H", 0.0, 0.8333, 0.2614], ["H", 1.0, 0.3333, 0.2614], ["O", 0.8282, 0.0628, 0.7488], ["O", 0.9375, 0.64, 0.8629], ["O", 0.9759, 0.7388, 0.7528], ["O", 0.2125, 0.3274, 0.96], ["Ga", 0.8373, 0.6834, 0.7237], ["Ga", 0.1424, 0.6261, 0.9445], ["Ga", 0.5525, 0.4433, 0.7706], ["O", 0.6385, 0.3013, 0.8534], ["Ga", 0.355, 0.5042, 0.9409], ["Ga", 0.3218, 0.683, 0.6817], ["Ga", 0.9937, 0.8509, 0.6643], ["O", 0.9839, 0.8362, 0.7033], ["Ga", 0.6133, 0.9214, 0.6704], ["Ga", 0.1115, 0.5411, 0.8098], ["Ga", 0.3313, 0.2001, 0.8223], ["O", 0.1604, 0.7977, 0.959], ["O", 0.0274, 0.1895, 0.8597], ["Ga", 0.1073, 0.6639, 0.8672], ["O", 0.3118, 0.4584, 0.9012], ["O", 0.4819, 0.5534, 0.7583], ["Ga", 0.845, 0.2843, 0.7811], ["O", 0.6521, 0.8098, 0.6457], ["O", 0.0097, 0.5504, 0.649], ["Ga", 0.9657, 0.3206, 0.8656], ["Ga", 0.5665, 0.6903, 0.727], ["Ga", 0.4073, 0.9321, 0.879], ["Ti", 0.8069, 0.3332, 0.9344], ["O", 0.3218, 0.1875, 0.8602], ["O", 0.6977, 0.3922, 0.9626], ["O", 0.168, 0.1982, 0.8097], ["Ga", 0.6592, 0.6634, 0.6639], ["O", 0.2703, 0.8181, 0.8543], ["O", 0.0115, 0.0047, 0.9609], ["Ga", 0.4598, 0.0782, 0.9337], ["O", 0.2857, 0.6097, 0.9615], ["O", 0.0582, 0.2053, 0.7041], ["Ga", 0.3127, 0.2999, 0.887], ["O", 0.4619, 0.7047, 0.8655], ["O", 0.4388, 0.7442, 0.7461], ["O", 0.3147, 0.9944, 0.9066], ["Ga", 0.3275, 0.9832, 0.6718], ["Ga", 0.3783, 0.8661, 0.7354], ["O", 0.8561, 0.2286, 0.8321], ["O", 0.9993, 0.2549, 0.7823], ["Ga", 0.2668, 0.868, 0.7996], ["Ga", 0.7051, 0.2231, 0.6709], ["O", 0.2576, 0.5191, 0.7948], ["Ga", 0.4988, 0.133, 0.7737], ["O", 0.7285, 0.5033, 0.7565], ["O", 0.9804, 0.4849, 0.9586], ["O", 0.8583, 0.9624, 0.8065], ["O", 0.8818, 0.2891, 0.6868], ["O", 0.671, 0.6532, 0.8597], ["Ga", 0.5528, 0.8678, 0.937], ["O", 0.471, 0.2613, 0.7528], ["O", 0.8881, 0.5392, 0.708], ["O", 0.3656, 0.3504, 0.6941], ["O", 0.6099, 0.0605, 0.6943], ["O", 0.2655, 0.048, 0.7104], ["Ga", 0.2067, 0.3649, 0.6851], ["Ga", 0.7336, 0.3944, 0.7254], ["Ga", 0.9801, 0.1468, 0.8185], ["O", 0.9846, 0.0052, 0.6496], ["Ga", 0.1768, 0.1535, 0.9459], ["O", 0.5975, 0.2967, 0.6984], ["O", 0.368, 0.1572, 0.6518], ["O", 0.3248, 0.6206, 0.6466], ["O", 0.5106, 0.5044, 0.9593], ["O", 0.8996, 0.3299, 0.9011], ["O", 0.1028, 0.7084, 0.807], ["O", 0.8337, 0.6989, 0.6486], ["O", 0.7415, 0.7709, 0.7459], ["Ga", 0.4949, 0.8179, 0.8343], ["O", 0.7136, 0.6983, 0.9132], ["O", 0.6115, 0.2304, 0.9182], ["Ga", 0.1479, 0.8539, 0.9208], ["O", 0.9017, 0.8845, 0.8593], ["O", 0.7818, 0.275, 0.743], ["O", 0.2297, 0.2891, 0.7484], ["O", 0.6925, 0.8687, 0.9601], ["O", 0.8151, 0.682, 0.8063], ["Ga", 0.1148, 0.9114, 0.7353], ["Ti", 0.9284, 0.1252, 0.6721], ["Ga", 0.2578, 0.3545, 0.786], ["O", 0.5079, 0.4222, 0.8947], ["Ga", 0.8509, 0.9223, 0.767], ["O", 0.5336, 0.0237, 0.7494], ["O", 0.6609, 0.2016, 0.7959], ["O", 0.4849, 0.9669, 0.9614], ["Ga", 0.3321, 0.2277, 0.7248], ["O", 0.1613, 0.8724, 0.6498], ["O", 0.7963, 0.9867, 0.6912], ["Ga", 0.635, 0.3617, 0.8886], ["O", 0.1772, 0.5127, 0.6974], ["O", 0.3648, 0.0648, 0.8043], ["O", 0.4307, 0.373, 0.8021], ["O", 0.1175, 0.2954, 0.6503], ["O", 0.5101, 0.7492, 0.6932], ["O", 0.038, 0.0113, 0.7546], ["Ga", 0.6894, 0.5412, 0.9419], ["O", 0.5902, 0.7523, 0.8105], ["Ga", 0.7041, 0.093, 0.7288], ["Ga", 0.4367, 0.6727, 0.7824], ["Ti", 0.8429, 0.8655, 0.9367], ["O", 0.2543, 0.8905, 0.7585], ["O", 0.7775, 0.1179, 0.6459], ["O", 0.158, 0.1519, 0.9067], ["Ti", 0.7646, 0.776, 0.8288], ["O", 0.8042, 0.2061, 0.9593], ["O", 0.3052, 0.8306, 0.698], ["O", 0.8247, 0.6992, 0.9624], ["O", 0.9398, 0.4709, 0.7907], ["O", 0.9882, 0.8501, 0.9112], ["Ga", 0.9926, 0.4823, 0.6848], ["O", 0.6552, 0.3185, 0.6461], ["O", 0.6643, 0.6196, 0.7022], ["Ti", 0.5222, 0.6176, 0.8891], ["O", 0.0929, 0.4992, 0.8496], ["O", 0.5303, 0.9629, 0.908], ["O", 0.1534, 0.6924, 0.9077], ["Ga", 0.032, 0.1753, 0.7444], ["O", 0.5498, 0.9949, 0.8487], ["O", 0.7777, 0.4984, 0.9118], ["O", 0.3874, 0.7985, 0.8023], ["O", 0.33, 0.1343, 0.9586], ["O", 0.8538, 0.9926, 0.9122], ["O", 0.4816, 0.6885, 0.923], ["Ga", 0.8466, 0.7079, 0.8833], ["Ga", 0.6665, 0.1754, 0.8358], ["Ga", 0.5043, 0.3321, 0.6681], ["O", 0.5313, 0.492, 0.6475], ["Ga", 0.9912, 0.0386, 0.8841], ["Ga", 0.9261, 0.6333, 0.7855], ["O", 0.467, 0.9539, 0.6493]]}, "structure_after_r2scan": {"lattice_angstrom": [[9.567, 5.524, 0.0], [-9.567, 5.524, 0.0], [0.0, 0.0, 46.097]], "sites_fractional": [["Ga", 0.0014, 0.5047, 0.6114], ["Ga", 0.1656, 0.8344, 0.6094], ["Ga", 0.9993, 0.0042, 0.6086], ["Ga", 0.1632, 0.3332, 0.6111], ["Ga", 0.3328, 0.6651, 0.6088], ["Ga", 0.3356, 0.164, 0.6106], ["Ga", 0.499, 0.4978, 0.6075], ["Ga", 0.6658, 0.8321, 0.6059], ["Ga", 0.496, 0.9951, 0.6093], ["Ga", 0.6662, 0.3323, 0.6066], ["Ga", 0.8329, 0.6671, 0.6085], ["Ga", 0.8264, 0.1637, 0.6071], ["N", 0.1671, 0.6696, 0.5953], ["N", 0.3321, 0.999, 0.5952], ["N", 0.1698, 0.1684, 0.5964], ["N", 0.3305, 0.4951, 0.5951], ["N", 0.4986, 0.8321, 0.5941], ["N", 0.4969, 0.3303, 0.5945], ["N", 0.6658, 0.6644, 0.5939], ["N", 0.8335, 0.0005, 0.5938], ["N", 0.6605, 0.1624, 0.5939], ["N", 0.8339, 0.5017, 0.595], ["N", 0.9997, 0.8356, 0.5954], ["N", 0.9968, 0.3343, 0.5961], ["Ga", 0.1666, 0.6672, 0.553], ["Ga", 0.3333, 0.0001, 0.5528], ["Ga", 0.168, 0.1677, 0.5534], ["Ga", 0.3325, 0.4989, 0.5528], ["Ga", 0.4991, 0.8333, 0.5522], ["Ga", 0.4989, 0.3324, 0.5524], ["Ga", 0.6668, 0.666, 0.5519], ["Ga", 0.8339, 0.0003, 0.5519], ["Ga", 0.6653, 0.1654, 0.552], ["Ga", 0.8343, 0.5007, 0.5527], ["Ga", 0.0003, 0.8338, 0.5527], ["Ga", 0.0002, 0.3345, 0.5533], ["N", 0.0, 0.5, 0.5384], ["N", 0.1667, 0.8333, 0.5384], ["N", 0.0, 0.0, 0.5384], ["N", 0.1667, 0.3333, 0.5384], ["N", 0.3333, 0.6667, 0.5384], ["N", 0.3333, 0.1667, 0.5384], ["N", 0.5, 0.5, 0.5384], ["N", 0.6667, 0.8333, 0.5384], ["N", 0.5, 0.0, 0.5384], ["N", 0.6667, 0.3333, 0.5384], ["N", 0.8333, 0.6667, 0.5384], ["N", 0.8333, 0.1667, 0.5384], ["Ga", 0.0, 0.5, 0.496], ["Ga", 0.1667, 0.8333, 0.496], ["Ga", 0.0, 0.0, 0.496], ["Ga", 0.1667, 0.3333, 0.496], ["Ga", 0.3333, 0.6667, 0.496], ["Ga", 0.3333, 0.1667, 0.496], ["Ga", 0.5, 0.5, 0.496], ["Ga", 0.6667, 0.8333, 0.496], ["Ga", 0.5, 0.0, 0.496], ["Ga", 0.6667, 0.3333, 0.496], ["Ga", 0.8333, 0.6667, 0.496], ["Ga", 0.8333, 0.1667, 0.496], ["N", 0.1667, 0.6667, 0.4821], ["N", 0.3333, 1.0, 0.4821], ["N", 0.1667, 0.1667, 0.4821], ["N", 0.3333, 0.5, 0.4821], ["N", 0.5, 0.8333, 0.4821], ["N", 0.5, 0.3333, 0.4821], ["N", 0.6667, 0.6667, 0.4821], ["N", 0.8333, 1.0, 0.4821], ["N", 0.6667, 0.1667, 0.4821], ["N", 0.8333, 0.5, 0.4821], ["N", 0.0, 0.8333, 0.4821], ["N", 1.0, 0.3333, 0.4821], ["Ga", 0.1667, 0.6667, 0.4396], ["Ga", 0.3333, 1.0, 0.4396], ["Ga", 0.1667, 0.1667, 0.4396], ["Ga", 0.3333, 0.5, 0.4396], ["Ga", 0.5, 0.8333, 0.4396], ["Ga", 0.5, 0.3333, 0.4396], ["Ga", 0.6667, 0.6667, 0.4396], ["Ga", 0.8333, 1.0, 0.4396], ["Ga", 0.6667, 0.1667, 0.4396], ["Ga", 0.8333, 0.5, 0.4396], ["Ga", 0.0, 0.8333, 0.4396], ["Ga", 1.0, 0.3333, 0.4396], ["N", 0.0, 0.5, 0.4258], ["N", 0.1667, 0.8333, 0.4258], ["N", 0.0, 0.0, 0.4258], ["N", 0.1667, 0.3333, 0.4258], ["N", 0.3333, 0.6667, 0.4258], ["N", 0.3333, 0.1667, 0.4258], ["N", 0.5, 0.5, 0.4258], ["N", 0.6667, 0.8333, 0.4258], ["N", 0.5, 0.0, 0.4258], ["N", 0.6667, 0.3333, 0.4258], ["N", 0.8333, 0.6667, 0.4258], ["N", 0.8333, 0.1667, 0.4258], ["Ga", 0.0, 0.5, 0.3833], ["Ga", 0.1667, 0.8333, 0.3833], ["Ga", 0.0, 0.0, 0.3833], ["Ga", 0.1667, 0.3333, 0.3833], ["Ga", 0.3333, 0.6667, 0.3833], ["Ga", 0.3333, 0.1667, 0.3833], ["Ga", 0.5, 0.5, 0.3833], ["Ga", 0.6667, 0.8333, 0.3833], ["Ga", 0.5, 0.0, 0.3833], ["Ga", 0.6667, 0.3333, 0.3833], ["Ga", 0.8333, 0.6667, 0.3833], ["Ga", 0.8333, 0.1667, 0.3833], ["N", 0.1667, 0.6667, 0.3694], ["N", 0.3333, 1.0, 0.3694], ["N", 0.1667, 0.1667, 0.3694], ["N", 0.3333, 0.5, 0.3694], ["N", 0.5, 0.8333, 0.3694], ["N", 0.5, 0.3333, 0.3694], ["N", 0.6667, 0.6667, 0.3694], ["N", 0.8333, 1.0, 0.3694], ["N", 0.6667, 0.1667, 0.3694], ["N", 0.8333, 0.5, 0.3694], ["N", 0.0, 0.8333, 0.3694], ["N", 1.0, 0.3333, 0.3694], ["H", 0.3333, 1.0, 0.3473], ["H", 0.1667, 0.1667, 0.3473], ["H", 0.3333, 0.5, 0.3473], ["H", 0.5, 0.8333, 0.3473], ["H", 0.6667, 0.6667, 0.3473], ["H", 0.6667, 0.1667, 0.3473], ["H", 0.8333, 0.5, 0.3473], ["H", 0.0, 0.8333, 0.3473], ["H", 1.0, 0.3333, 0.3473], ["Ga", 0.9949, 0.4968, 0.9998], ["Ga", 0.1664, 0.8336, 0.9995], ["Ga", 0.0019, 0.0021, 0.0013], ["Ga", 0.1722, 0.3347, 0.9994], ["Ga", 0.3287, 0.6616, 0.0015], ["Ga", 0.3387, 0.1653, 0.9991], ["Ga", 0.5031, 0.5013, 0.9998], ["Ga", 0.6698, 0.8355, 0.0003], ["Ga", 0.4997, 0.9983, 0.0011], ["Ga", 0.6704, 0.3414, 0.9997], ["Ga", 0.8364, 0.6715, 0.0006], ["Ga", 0.8305, 0.1709, 0.9975], ["N", 0.1635, 0.6652, 0.0137], ["N", 0.3329, 0.9979, 0.0139], ["N", 0.1719, 0.168, 0.0135], ["N", 0.3362, 0.4996, 0.0143], ["N", 0.4991, 0.8298, 0.0135], ["N", 0.5004, 0.3336, 0.0135], ["N", 0.667, 0.6688, 0.0144], ["N", 0.835, 0.0063, 0.0133], ["N", 0.6653, 0.1697, 0.0135], ["N", 0.8365, 0.5052, 0.0149], ["N", 0.0035, 0.8366, 0.0143], ["N", 0.0025, 0.3327, 0.0125], ["Ga", 0.1656, 0.6664, 0.0562], ["Ga", 0.3328, 0.9998, 0.0562], ["Ga", 0.1679, 0.1672, 0.056], ["Ga", 0.334, 0.4996, 0.0564], ["Ga", 0.5, 0.8327, 0.0563], ["Ga", 0.5, 0.3332, 0.056], ["Ga", 0.6665, 0.6668, 0.0564], ["Ga", 0.8336, 0.0016, 0.056], ["Ga", 0.6669, 0.1676, 0.0559], ["Ga", 0.8339, 0.5009, 0.0566], ["Ga", 0.0006, 0.8334, 0.0564], ["Ga", 0.0002, 0.3329, 0.0555], ["N", 0.0, 0.5, 0.0702], ["N", 0.1667, 0.8333, 0.0702], ["N", 0.0, 0.0, 0.0702], ["N", 0.1667, 0.3333, 0.0702], ["N", 0.3333, 0.6667, 0.0702], ["N", 0.3333, 0.1667, 0.0702], ["N", 0.5, 0.5, 0.0702], ["N", 0.6667, 0.8333, 0.0702], ["N", 0.5, 0.0, 0.0702], ["N", 0.6667, 0.3333, 0.0702], ["N", 0.8333, 0.6667, 0.0702], ["N", 0.8333, 0.1667, 0.0702], ["Ga", 0.0, 0.5, 0.1127], ["Ga", 0.1667, 0.8333, 0.1127], ["Ga", 0.0, 0.0, 0.1127], ["Ga", 0.1667, 0.3333, 0.1127], ["Ga", 0.3333, 0.6667, 0.1127], ["Ga", 0.3333, 0.1667, 0.1127], ["Ga", 0.5, 0.5, 0.1127], ["Ga", 0.6667, 0.8333, 0.1127], ["Ga", 0.5, 0.0, 0.1127], ["Ga", 0.6667, 0.3333, 0.1127], ["Ga", 0.8333, 0.6667, 0.1127], ["Ga", 0.8333, 0.1667, 0.1127], ["N", 0.1667, 0.6667, 0.1266], ["N", 0.3333, 1.0, 0.1266], ["N", 0.1667, 0.1667, 0.1266], ["N", 0.3333, 0.5, 0.1266], ["N", 0.5, 0.8333, 0.1266], ["N", 0.5, 0.3333, 0.1266], ["N", 0.6667, 0.6667, 0.1266], ["N", 0.8333, 1.0, 0.1266], ["N", 0.6667, 0.1667, 0.1266], ["N", 0.8333, 0.5, 0.1266], ["N", 0.0, 0.8333, 0.1266], ["N", 1.0, 0.3333, 0.1266], ["Ga", 0.1667, 0.6667, 0.169], ["Ga", 0.3333, 1.0, 0.169], ["Ga", 0.1667, 0.1667, 0.169], ["Ga", 0.3333, 0.5, 0.169], ["Ga", 0.5, 0.8333, 0.169], ["Ga", 0.5, 0.3333, 0.169], ["Ga", 0.6667, 0.6667, 0.169], ["Ga", 0.8333, 1.0, 0.169], ["Ga", 0.6667, 0.1667, 0.169], ["Ga", 0.8333, 0.5, 0.169], ["Ga", 0.0, 0.8333, 0.169], ["Ga", 1.0, 0.3333, 0.169], ["N", 0.0, 0.5, 0.1829], ["N", 0.1667, 0.8333, 0.1829], ["N", 0.0, 0.0, 0.1829], ["N", 0.1667, 0.3333, 0.1829], ["N", 0.3333, 0.6667, 0.1829], ["N", 0.3333, 0.1667, 0.1829], ["N", 0.5, 0.5, 0.1829], ["N", 0.6667, 0.8333, 0.1829], ["N", 0.5, 0.0, 0.1829], ["N", 0.6667, 0.3333, 0.1829], ["N", 0.8333, 0.6667, 0.1829], ["N", 0.8333, 0.1667, 0.1829], ["Ga", 0.0, 0.5, 0.2254], ["Ga", 0.1667, 0.8333, 0.2254], ["Ga", 0.0, 0.0, 0.2254], ["Ga", 0.1667, 0.3333, 0.2254], ["Ga", 0.3333, 0.6667, 0.2254], ["Ga", 0.3333, 0.1667, 0.2254], ["Ga", 0.5, 0.5, 0.2254], ["Ga", 0.6667, 0.8333, 0.2254], ["Ga", 0.5, 0.0, 0.2254], ["Ga", 0.6667, 0.3333, 0.2254], ["Ga", 0.8333, 0.6667, 0.2254], ["Ga", 0.8333, 0.1667, 0.2254], ["N", 0.1667, 0.6667, 0.2393], ["N", 0.3333, 1.0, 0.2393], ["N", 0.1667, 0.1667, 0.2393], ["N", 0.3333, 0.5, 0.2393], ["N", 0.5, 0.8333, 0.2393], ["N", 0.5, 0.3333, 0.2393], ["N", 0.6667, 0.6667, 0.2393], ["N", 0.8333, 1.0, 0.2393], ["N", 0.6667, 0.1667, 0.2393], ["N", 0.8333, 0.5, 0.2393], ["N", 0.0, 0.8333, 0.2393], ["N", 1.0, 0.3333, 0.2393], ["H", 0.3333, 1.0, 0.2614], ["H", 0.1667, 0.1667, 0.2614], ["H", 0.3333, 0.5, 0.2614], ["H", 0.5, 0.8333, 0.2614], ["H", 0.6667, 0.6667, 0.2614], ["H", 0.6667, 0.1667, 0.2614], ["H", 0.8333, 0.5, 0.2614], ["H", 0.0, 0.8333, 0.2614], ["H", 1.0, 0.3333, 0.2614], ["O", 0.8309, 0.0695, 0.7487], ["O", 0.9591, 0.6668, 0.862], ["O", 0.9759, 0.7488, 0.754], ["O", 0.2131, 0.3311, 0.9598], ["Ga", 0.8384, 0.6901, 0.7245], ["Ga", 0.1438, 0.6328, 0.9453], ["Ga", 0.5545, 0.4543, 0.7713], ["O", 0.6595, 0.3222, 0.8534], ["Ga", 0.3539, 0.5089, 0.9407], ["Ga", 0.3245, 0.6894, 0.6817], ["Ga", 0.995, 0.8558, 0.6644], ["O", 0.9855, 0.8402, 0.7033], ["Ga", 0.6184, 0.9277, 0.6707], ["Ga", 0.1138, 0.5523, 0.81], ["Ga", 0.33, 0.207, 0.8219], ["O", 0.1614, 0.8037, 0.9594], ["O", 0.0287, 0.1941, 0.8604], ["Ga", 0.1163, 0.6664, 0.8683], ["O", 0.3125, 0.4612, 0.9011], ["O", 0.4849, 0.5642, 0.7588], ["Ga", 0.849, 0.2954, 0.7818], ["O", 0.6535, 0.8142, 0.6457], ["O", 0.0086, 0.5517, 0.649], ["Ga", 0.9673, 0.3249, 0.866], ["Ga", 0.5699, 0.6993, 0.7273], ["Ga", 0.4149, 0.9434, 0.8801], ["Ti", 0.8124, 0.3376, 0.9352], ["O", 0.3336, 0.1984, 0.86], ["O", 0.6989, 0.397, 0.9617], ["O", 0.1676, 0.206, 0.8102], ["Ga", 0.6608, 0.6683, 0.6642], ["O", 0.2912, 0.8074, 0.8561], ["O", 0.0147, 0.0094, 0.9611], ["Ga", 0.4654, 0.088, 0.9338], ["O", 0.2833, 0.6112, 0.9621], ["O", 0.061, 0.2126, 0.7042], ["Ga", 0.3162, 0.3029, 0.8876], ["O", 0.4788, 0.7153, 0.8664], ["O", 0.4476, 0.7589, 0.7461], ["O", 0.318, 0.9992, 0.9068], ["Ga", 0.329, 0.9892, 0.6713], ["Ga", 0.385, 0.8774, 0.7345], ["O", 0.858, 0.2333, 0.8323], ["O", 0.0014, 0.2633, 0.7826], ["Ga", 0.2667, 0.877, 0.7962], ["Ga", 0.7072, 0.2291, 0.6716], ["O", 0.2597, 0.531, 0.7947], ["Ga", 0.5037, 0.1467, 0.774], ["O", 0.7298, 0.5123, 0.7568], ["O", 0.9811, 0.4904, 0.9589], ["O", 0.8589, 0.9675, 0.8068], ["O", 0.8842, 0.2955, 0.6871], ["O", 0.6745, 0.6452, 0.8608], ["Ga", 0.5527, 0.8718, 0.9373], ["O", 0.4756, 0.2736, 0.7527], ["O", 0.8896, 0.5462, 0.7084], ["O", 0.3676, 0.3565, 0.6942], ["O", 0.616, 0.0657, 0.6949], ["O", 0.2657, 0.0573, 0.7102], ["Ga", 0.2087, 0.3714, 0.6852], ["Ga", 0.7349, 0.4025, 0.7261], ["Ga", 0.9789, 0.1506, 0.819], ["O", 0.987, 0.0101, 0.6494], ["Ga", 0.1781, 0.1582, 0.9457], ["O", 0.6023, 0.3037, 0.6984], ["O", 0.3694, 0.1625, 0.6516], ["O", 0.3268, 0.6276, 0.6466], ["O", 0.5105, 0.5092, 0.9593], ["O", 0.9051, 0.3409, 0.9014], ["O", 0.1071, 0.7209, 0.8072], ["O", 0.835, 0.7046, 0.6485], ["O", 0.7439, 0.7798, 0.7459], ["Ga", 0.4763, 0.8206, 0.8359], ["O", 0.7123, 0.7109, 0.9135], ["O", 0.6187, 0.2389, 0.9175], ["Ga", 0.1484, 0.8604, 0.9213], ["O", 0.8928, 0.8881, 0.86], ["O", 0.7861, 0.2853, 0.7437], ["O", 0.2313, 0.2976, 0.7489], ["O", 0.6934, 0.8741, 0.9604], ["O", 0.8087, 0.6873, 0.8066], ["Ga", 0.1147, 0.9191, 0.7349], ["Ti", 0.9317, 0.13, 0.6723], ["Ga", 0.2562, 0.3641, 0.7865], ["O", 0.5092, 0.424, 0.8966], ["Ga", 0.8537, 0.9294, 0.7675], ["O", 0.5352, 0.0367, 0.7494], ["O", 0.6636, 0.2134, 0.7964], ["O", 0.4867, 0.9738, 0.9614], ["Ga", 0.3328, 0.2357, 0.7253], ["O", 0.1624, 0.8775, 0.6496], ["O", 0.8011, 0.9892, 0.6909], ["Ga", 0.6396, 0.3708, 0.8886], ["O", 0.1793, 0.5197, 0.6973], ["O", 0.3617, 0.0724, 0.8029], ["O", 0.4295, 0.3806, 0.8022], ["O", 0.121, 0.3007, 0.6503], ["O", 0.5123, 0.7541, 0.693], ["O", 0.0403, 0.0197, 0.7544], ["Ga", 0.688, 0.5473, 0.9417], ["O", 0.5839, 0.758, 0.8126], ["Ga", 0.7072, 0.1031, 0.7298], ["Ga", 0.4415, 0.6855, 0.7827], ["Ti", 0.8435, 0.8726, 0.9369], ["O", 0.2533, 0.8942, 0.7562], ["O", 0.7808, 0.1233, 0.6462], ["O", 0.1614, 0.1529, 0.9065], ["Ti", 0.7571, 0.7781, 0.8302], ["O", 0.8085, 0.2091, 0.9591], ["O", 0.3103, 0.8394, 0.6974], ["O", 0.825, 0.7034, 0.9621], ["O", 0.9423, 0.4818, 0.7911], ["O", 0.988, 0.8546, 0.9113], ["Ga", 0.9937, 0.4886, 0.6853], ["O", 0.6548, 0.3199, 0.646], ["O", 0.6664, 0.6265, 0.7026], ["Ti", 0.5282, 0.6231, 0.8899], ["O", 0.094, 0.5026, 0.8496], ["O", 0.5388, 0.9728, 0.9085], ["O", 0.1532, 0.6979, 0.9086], ["Ga", 0.0334, 0.183, 0.7445], ["O", 0.5479, 0.0067, 0.8489], ["O", 0.7822, 0.5191, 0.9101], ["O", 0.3907, 0.8135, 0.801], ["O", 0.334, 0.141, 0.9582], ["O", 0.8582, 0.0031, 0.9131], ["O", 0.4777, 0.6925, 0.9238], ["Ga", 0.847, 0.7021, 0.8844], ["Ga", 0.6696, 0.1847, 0.8362], ["Ga", 0.5059, 0.3366, 0.6684], ["O", 0.5347, 0.4967, 0.6475], ["Ga", 0.9899, 0.0409, 0.8844], ["Ga", 0.9258, 0.6434, 0.7868], ["O", 0.4718, 0.9625, 0.6495]]}, "definitions": "The barrier for holes is the channel's valence edge less the insulator's, and that for electrons is the insulator's conduction edge less the channel's. By our own rule, the glass's valence edge passes over one filled level for every 20 anions, which in oxides usually puts it 0.2 to 0.7 eV under the highest, and with nitrogen can put it further. Its conduction edge passes over up to as many empty levels that are spread over fewer than ten atoms.", "run_times": ["r²SCAN and HSE06 on the channel's crystal (4 atoms): 11 s on 16 vCPUs (Intel Xeon).", "melt, quench and vibrations of the glass with PET-MAD, 6 runs (120 atoms): 1,070 to 3,274 s each on 4 vCPUs (AMD EPYC, Intel Xeon).", "r²SCAN relaxation of the glass in the DFT code, 6 runs (120 atoms): 166 to 704 s each on 16 vCPUs (AMD EPYC, Intel Xeon).", "levels of the glass in the DFT code, once with HSE06 and twice with dielectric-dependent PBE0, 6 runs (120 atoms): 421 to 1,448 s each on 16 vCPUs (AMD EPYC, Intel Xeon).", "melt and quench of the insulator on the channel with PET-MAD, 10 runs (302 atoms): 1,034 to 2,246 s each on 16 vCPUs (AMD EPYC, Intel Xeon).", "r²SCAN relaxation of the stack in the DFT code, 10 runs (392 atoms): 393 to 723 s each on 16 vCPUs (AMD EPYC, Intel Xeon)."]}